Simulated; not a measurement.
{"formula": "Ba3NF3", "space_group": "P2_1/m", "property": "point defect", "of": {"defect": "N on F's site", "site": ["F", "2e", 0.0103, 0.25, 0.108]}, "method": {"name": "HSE06 supercell at one k-point, with the atoms held where r²SCAN left them after a search in PBEsol, and corrected for its size", "program": "VASP 6.6.1, with our DFT code for the band gap and the permittivities, and pydefect 0.10.1 for the correction"}, "notes": ["The remaining notes are on the crystal's structure and ground state.", "The gap in r²SCAN is typically 20 to 30% too narrow, by our tests."], "caution": "Some of these results are doubtful; see the notes after them.", "values": {"stable_charges": null, "transition_levels": null}, "structure": {"cell": {"a": 7.602, "b": 4.052, "c": 10.602, "beta": 102.14}, "sites": [["Ba", "2e", 0.0831, 0.25, 0.3677], ["Ba", "2e", 0.2247, 0.25, 0.9244], ["Ba", "2e", 0.5933, 0.25, 0.3453], ["N", "2e", 0.1675, 0.25, 0.657], ["F", "2e", 0.0103, 0.25, 0.108], ["F", "2e", 0.5544, 0.25, 0.0977], ["F", "2e", 0.6478, 0.25, 0.6053]], "relaxed_in": "r²SCAN", "starting_structure": "a calculated one from the Alexandria database"}, "ground_state": {"method": "r²SCAN", "program": "our DFT code", "energy_above_hull_meV_per_atom": 41, "magnetic_order": "none"}, "notes_on_the_results": {"notes": ["Charges from 0 to −2 were calculated, in a supercell of 56 atoms whose images lie 11.1 Å apart. There, at one mean-value k-point, away from Γ, VASP relaxed ten defect structures with PBEsol, and then, with r²SCAN, the best at each charge that the defect held. A relaxation stops, often at its first step in the second functional, once it is predicted to gain under 4 meV more in the first or 8 meV in the second, and that gain is counted. One that runs out of steps may have up to 50 meV left. The size correction (after Kumagai and Oba) uses a static permittivity of 14 to 37 by axis. Of three sites it is on the one that is lowest at a charge of −2, by 0.06 and 0.10 eV in PBEsol. Its other charges were started only there, and on another site its levels may differ.", "VASP then ran HSE06 on four of the defect's structures and on the perfect cell, with the atoms held. Those are the states that were stable in r²SCAN or might become so, and the hybrid hasn't tested any other charge. The valence-band top is the perfect cell's highest level, moved by r²SCAN's step from its k-point to the true top, and the gap of 2.3 eV is HSE06's by our DFT code.", "Its levels in HSE06 aren't settled, since not every run finished soundly.", "Counting from the valence-band top, the study from r²SCAN's energies, in the same gap, has (0/−1) not settled; (−1/−2) at 0.99 eV.", "These further numbers aren't settled. By HSE06's own states, at −1 and −2, (−1/−2) lies 0.99 eV above the valence-band top."], "on_the_method": {"known_error": "This sort of defect wasn't checked systematically, but donors' levels deeper than 0.1 eV were 0.3 eV from measured ones on average, and anion vacancies' 0.5 eV."}}, "run_times": {"this_property": ["Our DFT code, r²SCAN single point (14 atoms, 30 k-points): 10 s on 4 vCPUs (Intel Xeon).", "Our DFT code, HSE06 single point with band energies (14 atoms, 30 k-points, bands at 5 k-points): 84 s on 16 vCPUs (AMD EPYC).", "Our DFT code, r²SCAN single point with band energies (14 atoms, 70 k-points, bands at 4 k-points): 17 s on 4 vCPUs (Intel Xeon).", "Our DFT code, r²SCAN DFPT Γ-point phonons, permittivity and Born charges with their ground state (14 atoms, 48 k-points, further k-points of its own for the field's response): 52 s on 16 vCPUs (AMD EPYC).", "pydefect, finite-size charge corrections, 17 runs: 2 to 7 s each on 4 vCPUs, summing to 53 s.", "Its runs, timed or not, include those on the perfect crystal, and the semilocal search for the defect's structures."]}}